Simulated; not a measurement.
{"formula": "LiSr3TaO6", "space_group": "R-3c", "property": "spin–orbit splittings at the band edges", "method": {"name": "r²SCAN with spin–orbit coupling", "program": "dft", "known_error": "In our tests on 11 semiconductors with no atom heavier than tellurium, r²SCAN's split-off energies were typically 5% under the measured ones (in Carrier and Wei, arXiv:cond-mat/0403409), while its gaps are usually too narrow, and its spin splittings have had only one test against measurement (Sakano et al., arXiv:1205.3005)."}, "notes": ["The bands, and so the gap, were made self-consistent with spin–orbit coupling, with no atom moved.", "The crystal has an inversion, which with time reversal keeps every level twofold, so no band's spins are split.", "Coordinates of k are in the reciprocal axes of the conventional cell.", "The remaining notes are on the crystal's structure and ground state.", "In a wide-gap oxide of Ti, V, Nb, Ta, Mo or W, the gap in r²SCAN is typically 0 to 15% below the measured edge of absorption, by our tests."], "structure": {"cell": {"a": 9.81, "c": 11.176}, "sites": [["Li", "6a", 0, 0, 0.25], ["Sr", "18e", 0.3521, 0, 0.25], ["Ta", "6b", 0, 0, 0], ["O", "36f", 0.0246, 0.1761, 0.3957]], "relaxed_in": "r²SCAN", "starting_structure": "a calculated one from the Materials Project"}, "values": {"r²SCAN_gap_without_the_coupling_eV": 4.35, "r²SCAN_gap_with_the_coupling_eV": 4.34, "valence_top_at": "zone-boundary point k = (0.5, 0.5, 0)", "conduction_bottom_at": "zone-boundary point k = (0.5, 0.5, 0)", "valence_spin_splitting_meV": 0, "valence_spin_splitting_coefficient_α_eV_Å": 0, "conduction_spin_splitting_meV": 0, "conduction_spin_splitting_coefficient_α_eV_Å": 0}, "ground_state": {"method": "r²SCAN", "program": "dft", "energy_above_hull_meV_per_atom": 0, "magnetic_order": "none"}, "notes_on_the_results": {"notes": ["Without the coupling, neither edge is a threefold level that lies clear of the other bands, so no split-off energy is given."]}, "run_times": {"this_property": ["r²SCAN+SOC single point with band energies (22 atoms, 32 k-points, with a search for the band edges over many further k-points): 15 s on 16 vCPUs (AMD EPYC)."]}}